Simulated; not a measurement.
{"formula": "Ru2Ge3", "space_group": "Pbcn", "property": "surface energy and band edges", "of": {"face": "(1 0 0)", "terminations": ["half a plane of Ge, with Ge at 0.69 Å and 2 Ru at 1.54 Å beneath it as cut", "half a plane of Ge, with Ge at 0.46 Å and Ru at 1.28 Å beneath it as cut"]}, "method": {"name": "r²SCAN on a slab, with HSE06 for the band edges that are marked so", "program": "dft", "known_error": "In our tests on ten faces, ionisation energies were on average 0.4 eV off in HSE06 and 0.8 in r²SCAN, and up to 1.1 and 1.7 too low (MgO), and seven faces' affinities 0.3 and 0.4 eV off on average, and up to 0.9 and 1.2; the surface energy is untested."}, "notes": ["The band edges given are the crystal's own.", "Broken Ge–Ge bonds may be left dangling, and a face that rebonds can have a far lower energy and other band edges.", "The surface stress is rough: in our test on one face of a metal, it went from 0.8 to 1.9 N/m with the mesh and the thickness.", "The cut leaves half of one plane on each side, and a face that ends in a whole plane can have very different values.", "The slab's two sides differ, so its energy and stress are their means, and any pair of numbers is in the order of the terminations.", "The slab is bare and stoichiometric. A learned potential (PET-OMat) chose its cut and starting positions, from which r²SCAN relaxed it, with its middle held. A reconstruction may have been missed.", "The remaining notes are on the crystal's structure and ground state.", "In an intermetallic compound, boride, carbide or silicide of a transition metal, the gap in r²SCAN can be too wide as well as too narrow."], "caution": "Some of these results are doubtful; see the notes after them.", "structure": {"cell": {"a": 11.462, "b": 9.248, "c": 5.726}, "sites": [["Ru", "4c", 0, 0.0434, 0.25], ["Ru", "4c", 0, 0.5741, 0.25], ["Ru", "8d", 0.2462, 0.1877, 0.2414], ["Ge", "8d", 0.074, 0.2158, 0.9591], ["Ge", "8d", 0.1344, 0.3989, 0.4025], ["Ge", "8d", 0.1749, 0.0666, 0.5878]], "relaxed_in": "r²SCAN", "starting_structure": "a calculated one from the Materials Project", "slab": {"atoms": 160, "thickness_A": 22.9, "surface_cell": {"a": 5.73, "b": 18.5, "gamma": 90.0}}}, "values": {"mean_surface_energy_J_per_m2": 1.97, "ionisation_energy_eV": [4.61, 4.59], "electron_affinity_eV": [4.08, 4.06], "ionisation_energy_hse06_eV": [4.59, 4.52], "electron_affinity_hse06_eV": [3.72, 3.65], "work_function_eV": [4.73, 4.71], "mean_tensile_surface_stress_averaged_over_directions_N_per_m": 1.6, "outer_atoms_move_out_from_slab_middle_A": [{"Ge": -0.56}, {"Ge": -0.23}]}, "ground_state": {"method": "r²SCAN", "program": "dft", "energy_above_hull_meV_per_atom": 0, "magnetic_order": "none"}, "notes_on_the_results": {"notes": ["The slab has no gap, because its faces have states of their own or charge passes between them. Moments or a larger reconstruction could open a gap and lower the energy.", "In the slab's middle the Fermi level lies 0.1 eV under the crystal's gap. In a thick crystal, charge would pass between the face and the inside and bend the bands, so the ionisation energy and the affinity may be too low by about as much.", "The band edges in HSE06 rest on its gap for the crystal, of 0.87 eV. In our tests on eight semiconductors of Ru or Ir, HSE06's gaps were 0.3 eV wider than measured on average, and r²SCAN's were the nearer in six.", "HSE06 was run on a mesh that is coarse for a slab with no gap, so its band edges are less sure.", "The cut breaks 24.5 Ru–Ge (2.40 to 3.14 Å) and 3.8 Ge–Ge (2.79 Å) bonds per nm², besides 7.6 Ru–Ru (3.09 to 3.12 Å) contacts, for the two new faces together.", "Another cut of this face gives 2.02 J/m², as the mean of its two sides."]}, "run_times": {"this_property": ["The learned potential PET-OMat, first guess at the structure, which DFT may not use (40 atoms): 18 s on 4 vCPUs (AMD EPYC).", "The learned potential PET-OMat, screening and relaxations of candidate slabs, 3 runs (at most 128 atoms): from 65 s (1 face) to 9.7 min (13 faces) on 16 vCPUs (AMD EPYC), summing to 13 min.", "r²SCAN single point, 28 runs: from 20 s (40 atoms, 60 k-points) to 18 min (160 atoms, 30 k-points, cell with vacuum) on 16 vCPUs, summing to 99 min.", "r²SCAN relaxation in a fixed cell, 15 runs (cell with vacuum): from 45 s (40 atoms, 12 k-points, 7 steps) to 9.6 min (160 atoms, 14 k-points, 5 steps) on 16 vCPUs (AMD EPYC), summing to 51 min.", "HSE06 single point with band energies (40 atoms, 16 k-points, bands at 2 k-points): 64 s on 32 vCPUs (AMD EPYC).", "r²SCAN single point with band energies, 3 runs: from 16 s (40 atoms, 45 k-points, bands at 1 k-point) to 9.6 min (120 atoms, 50 k-points, bands at 22 k-points, cell with vacuum) on 16 vCPUs (AMD EPYC), summing to 10 min.", "HSE06 single point, 2 runs (80 atoms, 8 k-points, cell with vacuum): 10 to 16 min each on 32 vCPUs (Intel Xeon).", "HSE06 single point, 3 runs (cell with vacuum): from 3.8 min (40 atoms, 12 k-points) to 14 min (80 atoms, 8 k-points) on 16 vCPUs (AMD EPYC), summing to 29 min.", "Together these used 68 vCPU-hours.", "These runs were for 5 cuts of its faces together."]}}